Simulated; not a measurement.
{"formula": "K2Mn3Br2Cl6", "space_group": "R-3m", "property": "a calculation that gave no result", "of": {"calculation": "magnetocrystalline anisotropy", "settings": {"functional": "r2SCAN", "self-consistent": false}}, "method": {"name": "magnetocrystalline anisotropy, for the crystal as relaxed in r²SCAN+U+rVV10 (U = 1.7 eV on Mn)", "program": "dft"}, "notes": ["The remaining notes are on the crystal's structure and ground state.", "In our tests on five chlorides and bromides, the gap in r²SCAN with a U was up to 1.5 eV too narrow.", "r²SCAN+U+rVV10 can choose the wrong magnetic order, or give one to a crystal that really has none."], "caution": "The crystal's structure or ground state is in some doubt; see the notes after the results.", "structure": {"cell": {"a": 7.633, "c": 21.09}, "sites": [["K", "6c", 0, 0, 0.3426], ["Mn", "9d", 0.5, 0, 0.5], ["Br", "6c", 0, 0, 0.0898], ["Cl", "18h", 0.1557, 0.8443, 0.2315]], "relaxed_in": "r²SCAN+U+rVV10 (U = 1.7 eV on Mn)", "starting_structure": "a calculated one, made by putting other elements into a structure from the Materials Project or the Crystallography Open Database and relaxing it with the learned potential PET-OMat"}, "ground_state": {"method": "r²SCAN+U+rVV10", "program": "dft", "energy_above_hull_meV_per_atom": 22, "magnetic_order": "antiferromagnetic", "kind_of_order_is_decided_in_this_method": false}, "notes_on_the_results": {"notes": ["The anisotropy is not settled, since the spins' response to spin–orbit coupling comes out unstable. An unstable response may be the method's fault, or the calculated collinear order may be no minimum.", "The remaining notes are on the crystal's structure and ground state.", "The magnetic order is undecided, since the lowest states are too close to rank with confidence.", "The gap depends on the order: in r²SCAN+U+rVV10 and on the same k-points, another state, with a net moment of 15.0 μB per formula unit, has a gap that is 0.05 eV narrower."]}, "run_times": {"this_calculation": ["r²SCAN single point with force-theorem magnetic anisotropy, stopped by an error, 3 runs (26 atoms, 16 k-points, spin-polarised): 40 to 55 s each on 16 vCPUs (Intel Xeon), summing to 2.5 min."]}}